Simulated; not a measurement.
{"title": "Selective deposition: Mo(CO)₆ [hexacarbonylmolybdenum] on a layer of the inhibitor SiMe₂(nBu)(NMe₂) [butyl(dimethylamino)dimethylsilane] on amorphous SiO₂ with 4.1 OH per nm²", "layer": {"each_molecule_binds_by": "SiMe₂(nBu)(NMe₂) + H* → SiC₆H₁₅* + C₂H₇N", "molecules_in_the_full_cell": 3, "molecules_per_nm2": 2.1, "note": "The layer is taken as given here, whether or not it would form and last at a process's temperature."}, "notation": "A star marks what is bound to the surface, and an inhibitor's group is written as its formula in square brackets.", "series": [{"series": "Selective deposition: Mo(CO)₆ [hexacarbonylmolybdenum] on a layer of SiMe₂(nBu)(NMe₂) [butyl(dimethylamino)dimethylsilane] on each surface", "what_changes": "the surface"}, {"series": "Selective deposition: each precursor on a layer of SiMe₂(nBu)(NMe₂) [butyl(dimethylamino)dimethylsilane] on amorphous SiO₂ with 4.1 OH per nm²", "what_changes": "the precursor"}, {"series": "Selective deposition: Mo(CO)₆ [hexacarbonylmolybdenum] on a layer of each inhibitor on amorphous SiO₂ with 4.1 OH per nm²", "what_changes": "the inhibitor"}], "method": {"slab": "The slab was cut from a glass that the learned potential PET-MAD-S 1.6 quenched from the melt, and that r²SCAN+rVV10 relaxed to zero stress. Its lower part is held, and the cut bonds there are capped with H or OH. That potential chose which silanols to condense, and annealed the top, and r²SCAN+rVV10 then chose among several forms. Learned potentials proposed the layer's packing. For this record DFT relaxed all but the 34 held atoms of the slab's 164 (Si₃₂C₁₈H₅₄O₆₀), in a periodic cell of 12.05 by 12.04 Å at 91° (1.45 nm²) that is 32.5 Å high. Those atoms and that height are the full layer's.", "dft": "Plane-wave PAW DFT, with a cutoff of 540 eV (around which the plane waves fade out), the Γ point alone, Gaussian smearing of 0.01 eV and a dipole correction. Each gas is one molecule in a box, at the same cutoff. Structures were converged on r²SCAN+rVV10's own forces, to 0.05 eV/Å, or at worst 0.1, unless a doubt says otherwise, by our optimiser, in which a learned potential only chooses the next point. Each energy is then a single point with a search for lower electronic states, magnetic ones included. The values in HSE06-D3(BJ), optB88-vdW, rev-vdW-DF2 and ωB97M-V are such single points on r²SCAN+rVV10's structures, and not those methods' own minima or saddles.", "search": "The structures were proposed by the potential PET-MAD (PET-MAD-S 1.6, learned from r²SCAN without spin), with D3(BJ) added. For binding, the whole precursor was dropped on the layer from up to 32 starts, and the lowest were briefly annealed with the layer. A reaction's own start counts as bound too, unless the potential's way in to it has a hump that would hinder it. A lower start behind such a hump is noted, or listed as a reaction if it binds by over 1.8 eV. Each search's energies count from the lowest, in DFT, of a few forms of the layer alone, among them any lower one that it had itself made. These reactions were searched, unless a note says otherwise: the sort that is fastest on the clean face and up to two others, at the roomiest places that the layer leaves, and the likeliest of a few sorts of attack on the inhibitor. For each, the precursor was lowered into the layer from up to 32 starts, held with its bonds half made, and annealed. The lowest structures were climbed to saddles, or scanned along those bonds. Where the top was low, the precursor was also drawn back out by stages, to look for a higher point on its way in. DFT then converged the best path's top and its products, but didn't follow the path between them. A saddle has a negative curvature in DFT along the reacting bonds, and may have soft unstable motions besides. Where none was reached, the top is a structure that springs held, without the springs' energy, which can lie above or below the true saddle. Where the way in has a top too, the values are for the one whose free energy at 500 K is estimated to be higher, and each rate takes whichever is higher by its own method and temperature. A second learned potential also annealed some of the best structures, and its structure is used where DFT found that clearly lower. A lower pose or path, or another reaction altogether, may exist.", "states": "All of these are r²SCAN+rVV10's, unless a key names another method. An atom's number is its place in the cell, and a bonded neighbour is any atom within about 1.3 times the sum of the covalent radii, which at a saddle can be a mere contact. Energies count from the surface before the step, with any arriving gas far away. A slab's gap and edges are those of the whole thin slab at its k-points, surface states and underside included, so they aren't the material's own. The dipole is the whole cell's, and is positive where its positive end is on top. The room above a site is the mean distance to the inhibitors' nearest heavy atom from points 1.5, 3 and 4.5 Å above it, each counted up to 6 Å. Positions are those of the precursor and the atoms that hold it, with the vacuum along +z.", "rates": "Rates are by transition-state theory, from each named method's energies on r²SCAN+rVV10's structures, with a value for each temperature. The spread is the range of the methods' logarithms. rev-vdW-DF2 and optB88-vdW are close kin, so their agreement shows little. Gases are ideal, with their translation, rigid rotation, symmetry number and spin. Calculated vibrations are r²SCAN+rVV10's harmonic ones, of the whole molecule and of the surface's light atoms that it engages. A small imaginary one counts as real, and any under 50 cm⁻¹ is raised to that. Estimated vibrations come from a rule of ours, which turns a gas's rigid motions into soft vibrations and is fitted to calculated ones, so their prefactors are only typical ones. On 919 calculated states, most of them outside that fit, it misses the free energy's thermal part by 12% on average (about 13-fold in a rate at 280 °C), and by far more with bulky ligands, so it's shifted to match a like calculated state where there is one. For a bulky precursor that is bonded or reacting on an insulator's layer, that shift instead comes from fits of ours to how tightly its structure is held, made on about 4,000 calculated states. With each face left out in turn, they miss those states' thermal part by 5% on average (about threefold in a rate at 250 °C). They're less sure in the most crowded states, and at a top that is no saddle. Every site is taken to cover 0.2 nm², to match the calculated one, to ignore its neighbours and to trap each molecule that strikes it while it's empty. Desorption follows from that by detailed balance. “At once” marks a constant over kT/h, about 10¹³ s⁻¹, where this theory fails and no spread is given. A reaction's rate is how fast an unreacted site is converted for good, if that were its only reaction. A product can fall back until its by-product leaves, or until a further step uses it up, which is assumed to take a second. Only the time that a site spends unreacted is counted, so a rate can exceed that step's. The rate includes the wait for a molecule, so it can't exceed the collisions, and methods that all reach that limit may still differ on the barrier. Tunnelling, other conformers and a weakly bound molecule's free gliding are left out, so the spread isn't the whole error. These are single steps on an ideal face, and not rates of growth."}, "known_errors": ["This method's transition states missed our check against measurements: r²SCAN+rVV10 put 18 of 19, mostly of small molecules on silicon and metals, lower against the gas than experiments do, and was off by 0.38 eV on average (76% of their mean size, or 3.7 decades in a rate at 250 °C), and rev-vdW-DF2 by 0.30 eV (59%). A second check judged r²SCAN+rVV10's mean errors by pass marks that we fixed beforehand. Its measurements are mostly of small molecules, and its desorptions mostly of weakly bound ones, near 200 K. The 55 free-energy barriers to desorption from metals were 22% off, mostly too high, which passes, but is no better than guessing one value for all (rev-vdW-DF2 was 30% off, mostly too low, and misses). Without Au and Ag r²SCAN+rVV10's error is 32%, which would miss. The 31 on bare oxides and graphite were 18% off, which passes (rev-vdW-DF2 was 29% off, and misses). The 20 prefactors of desorption were 1.5 decades off, mostly too high, which only just passes, but is no better than guessing one value for all. The 16 free-energy barriers to a first reaction on metals were 26% off, mostly too low, which misses (rev-vdW-DF2 was 26% off, mostly too low, and misses). The 14 free-energy barriers to a layer's decomposition on metals were 51% off, mostly too high, which misses, and is no better than guessing one value for all (rev-vdW-DF2 was 50% off, and misses). The worst was four times too high, in a perfect layer that left its fragments no free site, and 3 more layers gave no value. The 10 chances that a precursor reacts at a collision were 4.2 decades off, too high in 8, which misses, and is no better than guessing one value for all (rev-vdW-DF2 was 4.0 decades off, too high in 8, and misses). About half of those references are our estimates from the dose that saturates a face, whereas the calculation is for its best site. The 12 chances that H₂ or CH₄ reacts at a collision with a metal were 1.6 decades off, too high in 12, which passes (rev-vdW-DF2 was 1.0 decades off, too high in 10, and passes). The 43 full layers' densities were 27% off, which misses. On metals the outcome was right for 42 of 43 molecules that react on heating, and 18 of 27 that leave whole, which misses. Another 5 of its slowest cases hadn't ended. No rate was checked for a precursor of Mo, Ru or Hf, on a native oxide, or for any precursor on a layer.", "The layer is one packing in a small periodic cell, on an ideal slab, and a missing molecule repeats in every cell. A real layer has a range of gaps, and boundaries and dirt, and can spread aside to make room. A co-reactant can also change it, as by hydrolysing a silane's remaining ligands. So these numbers don't say whether a real film grows. No barrier in a layer has been checked against a measurement.", "Forty cases on layers were searched again, from another seed and with twice the effort. In r²SCAN+rVV10, 76 bound states moved by 0.06 eV on average (5% of the binding), and three were lower by 0.2 to 0.9 eV. 126 reactions' tops moved by 0.15 eV (13% of their mean distance from the gas's level): 12 were lower by 0.2 to 1.3 eV, and 14 higher by 0.2 to 1.0. So the fastest rate at 250 °C moved over a hundredfold on 17 of 75 faces. Both searches share their potentials and their rules for sites, and can miss the same path.", "Outside the rates, energies are electronic ones, extrapolated to no smearing, with no zero-point, thermal or entropy terms and no spin–orbit coupling. They hold for this slab and coverage, and the slab's size wasn't varied for this case.", "These are calculated steps on ideal slabs, and no forecast of whether or where a film grows, even where the methods agree. A rule that we built on such steps called 22 of 50 published cases of selective deposition rightly (44%), where always saying “no selectivity” gets 25.", "The SiO₂ slab isn't in its lowest form. The values here count from the slab as it was prepared, unless they say otherwise."], "doubts": ["This is one patch of 1.5 nm² of one glass, whose sites differ from each other and from other patches'. It has strained small rings, and hollows about 5 Å deep."], "on_the_full_layer": {"the_layer_alone": {"room_above_the_roomiest_site_Å": 2.8, "gap_eV": {"r²SCAN+rVV10": 5.31, "HSE06-D3(BJ)": 6.2}, "band_edges_from_the_vacuum_eV": {"r²SCAN+rVV10": {"highest_filled": -6.6, "lowest_empty": -1.29}, "HSE06-D3(BJ)": {"highest_filled": -7.23, "lowest_empty": -1.03}}, "dipole_e_Å": -0.02}, "binding": {"value": {"quantity": "adsorption energy of the whole precursor, which is negative where it binds", "eV": {"r²SCAN+rVV10": -0.46, "HSE06-D3(BJ)": -0.52, "optB88-vdW": -0.61, "rev-vdW-DF2": -0.39, "ωB97M-V": -0.49}, "agreement": "The slab's 5 methods with dispersion agree on the sign, and span 0.22 eV, or 48% of r²SCAN+rVV10's value."}, "held_by": "no bond or hydrogen bond, going by distances", "shortest_distances_Å": {"its C to an inhibitor's H": 2.61}, "height_of_its_Mo_above_the_undisturbed_layer's_highest_heavy_atom_Å": 0.2, "bader_charge_of_the_bound_molecule_e": -0.02}, "reactions": [{"sort": "loss of its CO to the gas", "equation": "Mo(CO)₆ → Mo(CO)₅* + CO", "outcome": "DFT converged a saddle, which in the learned potential leads from the whole precursor to the products. On the way in between the inhibitors, the potential found no hump that lay above both its own top of the reaction and a level 1.1 eV under the gas.", "doubts": ["Its by-product was started where a simple model of dispersion holds it well, so it may bind more strongly elsewhere on the surface."], "values": [{"quantity": "energy of the saddle, from the layer and the gas apart", "eV": {"r²SCAN+rVV10": 1.22, "HSE06-D3(BJ)": 1.18, "optB88-vdW": 1.02, "rev-vdW-DF2": 1.39, "ωB97M-V": 1.0}, "agreement": "The slab's 5 methods with dispersion agree on the sign, and span 0.39 eV, or 32% of r²SCAN+rVV10's value."}, {"quantity": "barrier, from the bound precursor to the saddle", "eV": {"r²SCAN+rVV10": 1.68, "HSE06-D3(BJ)": 1.69, "optB88-vdW": 1.63, "rev-vdW-DF2": 1.78, "ωB97M-V": 1.48}, "agreement": "The slab's 5 methods with dispersion span 0.30 eV, or 18% of r²SCAN+rVV10's value."}, {"quantity": "that top less the same reaction's on the clean face, each from its own reactants apart, in its own cell and at its own best site, which needn't be the same one", "eV": {"r²SCAN+rVV10": 0.84, "HSE06-D3(BJ)": 0.93, "optB88-vdW": 0.88, "rev-vdW-DF2": 0.87, "ωB97M-V": 0.78}, "agreement": "The slab's 5 methods with dispersion agree on the sign, and span 0.15 eV, or 18% of r²SCAN+rVV10's value."}, {"quantity": "reaction energy with all the products on the surface, from the layer and the gas apart", "eV": {"r²SCAN+rVV10": 0.72, "HSE06-D3(BJ)": 0.67, "optB88-vdW": 0.55, "rev-vdW-DF2": 0.9, "ωB97M-V": 0.53}, "agreement": "The slab's 5 methods with dispersion agree on the sign, and span 0.37 eV, or 51% of r²SCAN+rVV10's value."}, {"quantity": "reaction energy with its last product in the gas, from the layer and the gas apart", "eV": {"r²SCAN+rVV10": 0.9, "HSE06-D3(BJ)": 0.9, "optB88-vdW": 0.77, "rev-vdW-DF2": 1.08, "ωB97M-V": 0.69}, "agreement": "The slab's 5 methods with dispersion agree on the sign, and span 0.39 eV, or 43% of r²SCAN+rVV10's value."}], "states": [{"state": "the reaction's top", "energy_eV": 1.22, "lengths_Å": {"Mo165–O96": 3.47, "Mo165–C168": 3.4}, "height_of_its_Mo_above_the_undisturbed_layer's_highest_heavy_atom_Å": -2.0, "bonded_neighbours_Å": {"O96": "H97 0.97, Si74 1.62", "Mo165": "C176 1.92, C166 2.04, C170 2.04, C172 2.05, C174 2.05", "C168": "O169 1.13"}, "bader_charges_e": {"O96": -1.47, "Mo165": 1.41, "C168": 1.18}, "gap_eV": {"r²SCAN+rVV10": 2.53, "HSE06-D3(BJ)": 3.27}, "dipole_e_Å": -0.34}, {"state": "the products on the surface", "energy_eV": 0.72, "lengths_Å": {"Mo165–O96": 2.43, "Mo165–C168": 5.0}, "height_of_its_Mo_above_the_undisturbed_layer's_highest_heavy_atom_Å": -2.5, "bonded_neighbours_Å": {"O96": "H97 0.97, Si74 1.64, Mo165 2.43", "Mo165": "C176 1.94, C170 2.03, C172 2.04, C174 2.04, C166 2.05, O96 2.43", "C168": "O169 1.13"}, "bader_charges_e": {"O96": -1.47, "Mo165": 1.46, "C168": 1.21}, "gap_eV": {"r²SCAN+rVV10": 2.89, "HSE06-D3(BJ)": 3.62}, "dipole_e_Å": -0.58}, {"state": "the surface without what leaves", "energy_eV": 0.9, "lengths_Å": {"Mo165–O96": 2.48}, "height_of_its_Mo_above_the_undisturbed_layer's_highest_heavy_atom_Å": -2.5, "bonded_neighbours_Å": {"O96": "H97 0.97, Si74 1.65, Mo165 2.48", "Mo165": "C176 1.94, C172 2.04, C170 2.04, C174 2.04, C166 2.05, O96 2.48"}, "bader_charges_e": {"O96": -1.46, "Mo165": 1.45}, "gap_eV": {"r²SCAN+rVV10": 2.91, "HSE06-D3(BJ)": 3.64}, "dipole_e_Å": -0.52}], "positions_Å": {"the reaction's top": "Si74 7.32 1.93 14.85; O96 7.05 2.81 16.19; H97 7.27 3.75 16.17; Mo165 5.10 1.25 18.59; C166 6.10 1.17 20.36; O167 6.53 1.00 21.41; C168 7.84 3.12 19.31; O169 8.33 3.42 20.28; C170 5.90 -0.57 18.10; O171 6.23 -1.64 17.88; C172 4.10 2.96 19.10; O173 3.45 3.84 19.43; C174 3.82 0.94 17.00; O175 3.01 0.60 16.27; C176 3.77 0.30 19.60; O177 3.00 -0.28 20.23"}}], "not_searched": ["No attack on the inhibitor was searched, since none of the usual sorts suits it and this precursor."], "rates": {"celsius": [150, 250, 350], "gas_pressure_Pa": 10, "log10_collisions_with_a_site_per_second": [4.2, 4.2, 4.1], "the_whole_molecule": {"vibrations": "estimated", "entropy_of_adsorption_J_per_mol_K_at_250_C_and_1_bar": -162, "desorption": {"log10_rate_constant_per_second": {"r²SCAN+rVV10": [12.2, "at once", "at once"], "rev-vdW-DF2": ["at once", "at once", "at once"], "optB88-vdW": [10.5, 11.6, 12.4], "HSE06-D3(BJ)": [11.6, 12.6, "at once"], "ωB97M-V": [12.0, 12.8, "at once"]}}, "log10_share_of_sites_taken_if_it_did_not_react": {"r²SCAN+rVV10": [-8.1, -8.9, -9.5], "rev-vdW-DF2": [-8.9, -9.6, -10.1], "optB88-vdW": [-6.3, -7.5, -8.3], "HSE06-D3(BJ)": [-7.4, -8.4, -9.0], "ωB97M-V": [-7.8, -8.7, -9.3], "spread": [2.6, 2.1, 1.8]}}, "reactions": [{"equation": "Mo(CO)₆ → Mo(CO)₅* + CO", "vibrations": "estimated", "over_its_transition_state_from_the_bound_molecule": {"log10_prefactor_per_second_at_250_C": 12.4, "arrhenius_activation_energy_eV_at_250_C": {"r²SCAN+rVV10": 1.66, "rev-vdW-DF2": 1.76, "optB88-vdW": 1.61, "HSE06-D3(BJ)": 1.67, "ωB97M-V": 1.46}, "log10_rate_constant_per_second": {"r²SCAN+rVV10": [-7.3, -3.5, -0.9], "rev-vdW-DF2": [-8.5, -4.5, -1.8], "optB88-vdW": [-6.7, -3.0, -0.5], "HSE06-D3(BJ)": [-7.5, -3.7, -1.1], "ωB97M-V": [-5.0, -1.7, 0.6], "spread": [3.5, 2.8, 2.4]}}, "log10_reverse_rate_constant_per_second": {"r²SCAN+rVV10": [6.9, 8.0, 8.8], "rev-vdW-DF2": [7.0, 8.0, 8.8], "optB88-vdW": [7.3, 8.3, 9.0], "HSE06-D3(BJ)": [6.8, 7.9, 8.6], "ωB97M-V": [7.2, 8.3, 9.0], "spread": [0.5, 0.4, 0.4]}, "desorption_of_its_by_product": "at once", "log10_chance_that_a_colliding_molecule_reacts_before_it_leaves": {"r²SCAN+rVV10": [-19.5, -16.6, -14.5], "rev-vdW-DF2": [-21.6, -18.3, -16.0], "optB88-vdW": [-17.2, -14.7, -12.9], "HSE06-D3(BJ)": [-19.1, -16.2, -14.2], "ωB97M-V": [-16.9, -14.5, -12.8], "spread": [4.7, 3.8, 3.2]}, "log10_rate_per_site_per_second": {"r²SCAN+rVV10": [-15.3, -12.4, -10.4], "rev-vdW-DF2": [-17.4, -14.1, -11.9], "optB88-vdW": [-13.0, -10.5, -8.8], "HSE06-D3(BJ)": [-14.9, -12.1, -10.1], "ωB97M-V": [-12.7, -10.3, -8.7], "spread": [4.7, 3.8, 3.2]}}]}}, "on_the_layer_with_one_molecule_missing": {"the_layer_alone": {"room_above_the_roomiest_site_Å": 4.7, "gap_eV": {"r²SCAN+rVV10": 5.37, "HSE06-D3(BJ)": 6.22}, "band_edges_from_the_vacuum_eV": {"r²SCAN+rVV10": {"highest_filled": -6.68, "lowest_empty": -1.32}, "HSE06-D3(BJ)": {"highest_filled": -7.31, "lowest_empty": -1.1}}, "dipole_e_Å": -0.02}, "binding": {"value": {"quantity": "adsorption energy of the whole precursor, which is negative where it binds", "eV": {"r²SCAN+rVV10": -0.59, "HSE06-D3(BJ)": -0.64, "optB88-vdW": -0.76, "rev-vdW-DF2": -0.47, "ωB97M-V": -0.6}, "agreement": "The slab's 5 methods with dispersion agree on the sign, and span 0.29 eV, or 49% of r²SCAN+rVV10's value."}, "held_by": "no bond or hydrogen bond, going by distances", "shortest_distances_Å": {"its O to an inhibitor's H": 2.49}, "height_of_its_Mo_above_the_undisturbed_layer's_highest_heavy_atom_Å": -1.3, "bader_charge_of_the_bound_molecule_e": -0.03}, "reactions": [{"sort": "loss of its CO to the gas", "equation": "Mo(CO)₆ → Mo(CO)₅* + CO", "outcome": "DFT converged a saddle, which in the learned potential leads from the whole precursor to the products. On the way in between the inhibitors, the potential found no hump that lay above both its own top of the reaction and a level 1.1 eV under the gas.", "values": [{"quantity": "energy of the saddle, from the layer and the gas apart", "eV": {"r²SCAN+rVV10": 0.77, "HSE06-D3(BJ)": 0.73, "optB88-vdW": 0.55, "rev-vdW-DF2": 0.93, "ωB97M-V": 0.69}, "agreement": "The slab's 5 methods with dispersion agree on the sign, and span 0.38 eV, or 49% of r²SCAN+rVV10's value."}, {"quantity": "barrier, from the bound precursor to the saddle", "eV": {"r²SCAN+rVV10": 1.36, "HSE06-D3(BJ)": 1.37, "optB88-vdW": 1.31, "rev-vdW-DF2": 1.4, "ωB97M-V": 1.29}, "agreement": "The slab's 5 methods with dispersion span 0.11 eV, or 8% of r²SCAN+rVV10's value."}, {"quantity": "that top less the same reaction's on the clean face, each from its own reactants apart, in its own cell and at its own best site, which needn't be the same one", "eV": {"r²SCAN+rVV10": 0.4, "HSE06-D3(BJ)": 0.48, "optB88-vdW": 0.4, "rev-vdW-DF2": 0.41, "ωB97M-V": 0.48}, "agreement": "The slab's 5 methods with dispersion agree on the sign, and span 0.08 eV, or 20% of r²SCAN+rVV10's value."}, {"quantity": "reaction energy with all the products on the surface, from the layer and the gas apart", "eV": {"r²SCAN+rVV10": 0.39, "HSE06-D3(BJ)": 0.32, "optB88-vdW": 0.15, "rev-vdW-DF2": 0.57, "ωB97M-V": 0.21}, "agreement": "The slab's 5 methods with dispersion agree on the sign, and span 0.42 eV, or 108% of r²SCAN+rVV10's value."}, {"quantity": "reaction energy with its last product in the gas, from the layer and the gas apart", "eV": {"r²SCAN+rVV10": 0.6, "HSE06-D3(BJ)": 0.54, "optB88-vdW": 0.45, "rev-vdW-DF2": 0.77, "ωB97M-V": 0.43}, "agreement": "The slab's 5 methods with dispersion agree on the sign, and span 0.34 eV, or 57% of r²SCAN+rVV10's value."}], "states": [{"state": "the reaction's top", "energy_eV": 0.77, "lengths_Å": {"Mo144–O92": 2.74, "Mo144–C145": 2.92}, "height_of_its_Mo_above_the_undisturbed_layer's_highest_heavy_atom_Å": -2.6, "bonded_neighbours_Å": {"O92": "H93 0.96, Si71 1.64", "Mo144": "C155 1.93, C149 2.04, C153 2.04, C151 2.05, C147 2.06", "C145": "O146 1.13"}, "bader_charges_e": {"O92": -1.45, "Mo144": 1.44, "C145": 1.13}, "gap_eV": {"r²SCAN+rVV10": 2.6, "HSE06-D3(BJ)": 3.32}, "dipole_e_Å": -0.74}, {"state": "the products on the surface", "energy_eV": 0.39, "lengths_Å": {"Mo144–O92": 2.37, "Mo144–C145": 5.46}, "height_of_its_Mo_above_the_undisturbed_layer's_highest_heavy_atom_Å": -2.8, "bonded_neighbours_Å": {"O92": "H93 0.97, Si71 1.65, Mo144 2.37", "Mo144": "C155 1.95, C149 2.02, C147 2.05, C153 2.05, C151 2.05, O92 2.37", "C145": "O146 1.13"}, "bader_charges_e": {"O92": -1.45, "Mo144": 1.44, "C145": 1.21}, "gap_eV": {"r²SCAN+rVV10": 2.81, "HSE06-D3(BJ)": 3.54}, "dipole_e_Å": -0.83}, {"state": "the surface without what leaves", "energy_eV": 0.6, "lengths_Å": {"Mo144–O92": 2.37}, "height_of_its_Mo_above_the_undisturbed_layer's_highest_heavy_atom_Å": -2.8, "bonded_neighbours_Å": {"O92": "H93 0.97, Si71 1.65, Mo144 2.37", "Mo144": "C155 1.95, C149 2.02, C147 2.05, C151 2.05, C153 2.05, O92 2.37"}, "bader_charges_e": {"O92": -1.45, "Mo144": 1.44}, "gap_eV": {"r²SCAN+rVV10": 2.8, "HSE06-D3(BJ)": 3.53}, "dipole_e_Å": -0.83}], "positions_Å": {"the reaction's top": "Si71 10.32 0.73 14.46; O92 11.33 0.81 15.74; H93 11.80 1.64 15.87; Mo144 11.52 -0.83 17.93; C145 14.03 0.24 16.89; O146 15.11 0.22 17.22; C147 9.82 0.30 18.19; O148 8.82 0.82 18.40; C149 10.46 -1.99 16.65; O150 9.79 -2.66 16.00; C151 12.44 0.28 19.39; O152 12.91 0.85 20.27; C153 13.10 -2.12 17.88; O154 13.95 -2.89 17.96; C155 10.88 -1.96 19.36; O156 10.48 -2.65 20.20"}}], "not_searched": ["No attack on the inhibitor was searched, since none of the usual sorts suits it and this precursor."], "rates": {"celsius": [150, 250, 350], "gas_pressure_Pa": 10, "log10_collisions_with_a_site_per_second": [4.2, 4.2, 4.1], "the_whole_molecule": {"vibrations": "estimated", "entropy_of_adsorption_J_per_mol_K_at_250_C_and_1_bar": -162, "desorption": {"log10_prefactor_per_second_at_250_C": 16.4, "arrhenius_activation_energy_eV_at_250_C": {"r²SCAN+rVV10": 0.48, "rev-vdW-DF2": 0.36, "optB88-vdW": 0.65, "HSE06-D3(BJ)": 0.52, "ωB97M-V": 0.48}, "log10_rate_constant_per_second": {"r²SCAN+rVV10": [10.7, 11.8, 12.6], "rev-vdW-DF2": [12.2, 13.0, "at once"], "optB88-vdW": [8.7, 10.2, 11.2], "HSE06-D3(BJ)": [10.1, 11.4, 12.2], "ωB97M-V": [10.6, 11.8, 12.5], "spread": [3.5, 2.8, null]}}, "log10_share_of_sites_taken_if_it_did_not_react": {"r²SCAN+rVV10": [-6.5, -7.7, -8.4], "rev-vdW-DF2": [-8.0, -8.8, -9.4], "optB88-vdW": [-4.5, -6.0, -7.0], "HSE06-D3(BJ)": [-5.9, -7.2, -8.0], "ωB97M-V": [-6.4, -7.6, -8.4], "spread": [3.5, 2.8, 2.4]}}, "reactions": [{"equation": "Mo(CO)₆ → Mo(CO)₅* + CO", "vibrations": "calculated and estimated", "over_its_transition_state_from_the_bound_molecule": {"log10_prefactor_per_second_at_250_C": 12.3, "arrhenius_activation_energy_eV_at_250_C": {"r²SCAN+rVV10": 1.35, "rev-vdW-DF2": 1.39, "optB88-vdW": 1.29, "HSE06-D3(BJ)": 1.35, "ωB97M-V": 1.27}, "log10_rate_constant_per_second": {"r²SCAN+rVV10": [-3.7, -0.7, 1.4], "rev-vdW-DF2": [-4.2, -1.0, 1.1], "optB88-vdW": [-3.1, -0.2, 1.8], "HSE06-D3(BJ)": [-3.8, -0.7, 1.4], "ωB97M-V": [-2.9, 0.0, 2.0], "spread": [1.3, 1.0, 0.9]}}, "log10_reverse_rate_constant_per_second": {"r²SCAN+rVV10": [7.6, 8.4, 9.0], "rev-vdW-DF2": [7.7, 8.6, 9.1], "optB88-vdW": [7.4, 8.3, 8.9], "HSE06-D3(BJ)": [7.2, 8.1, 8.8], "ωB97M-V": [6.4, 7.5, 8.2], "spread": [1.3, 1.1, 0.9]}, "desorption_of_its_by_product": {"log10_rate_constant_per_second": {"r²SCAN+rVV10": ["at once", "at once", "at once"], "rev-vdW-DF2": ["at once", "at once", "at once"], "optB88-vdW": [12.3, 12.7, 13.0], "HSE06-D3(BJ)": ["at once", "at once", "at once"], "ωB97M-V": ["at once", "at once", "at once"]}}, "log10_chance_that_a_colliding_molecule_reacts_before_it_leaves": {"r²SCAN+rVV10": [-14.5, -12.5, -11.1], "rev-vdW-DF2": [-16.4, -14.0, -12.4], "optB88-vdW": [-11.8, -10.3, -9.3], "HSE06-D3(BJ)": [-13.9, -12.1, -10.8], "ωB97M-V": [-13.5, -11.7, -10.5], "spread": [4.6, 3.7, 3.1]}, "log10_rate_per_site_per_second": {"r²SCAN+rVV10": [-10.3, -8.4, -7.0], "rev-vdW-DF2": [-12.2, -9.9, -8.3], "optB88-vdW": [-7.6, -6.2, -5.2], "HSE06-D3(BJ)": [-9.8, -7.9, -6.7], "ωB97M-V": [-9.3, -7.6, -6.4], "spread": [4.6, 3.7, 3.1]}}]}}, "run_times": ["annealing of the layer with the learned potential PET-MAD and D3(BJ), 2 runs (143 to 164 atoms): 927 to 1,098 s each on 16 vCPUs (AMD EPYC).", "search for the precursor's poses on the layer with the learned potential PET-MAD and D3(BJ), 2 runs (156 to 177 atoms): 807 to 927 s each on 16 vCPUs (AMD EPYC).", "search for the precursor's reaction in the layer with the learned potential PET-MAD and D3(BJ), 2 runs (156 to 177 atoms): 2,481 to 3,774 s each on 16 vCPUs (AMD EPYC).", "r²SCAN+rVV10 relaxation of a molecule in the DFT code, with the learned potential PET-MAD choosing the steps, 2 runs (2 to 13 atoms): 14 to 85 s each on 8 vCPUs (AMD EPYC).", "r²SCAN+rVV10 single point of a molecule in the DFT code, with a search for lower electronic states, 2 runs (2 to 13 atoms): 18 to 46 s each on 8 vCPUs (AMD EPYC).", "r²SCAN+rVV10 relaxation, with the learned potential PET-MAD choosing the steps, 17 runs (143 to 177 atoms): 23 to 290 s each on 16 vCPUs (AMD EPYC, Intel Xeon).", "anneals by molecular dynamics, and relaxations with a learned potential, and not DFT, 4 runs (156 to 177 atoms): 159 to 233 s each on one shared H100.", "r²SCAN+rVV10 single point, with a search for lower electronic states, 11 runs (143 to 177 atoms): 50 to 418 s each on 16 vCPUs (AMD EPYC, Intel Xeon).", "r²SCAN+rVV10 search for a saddle in the DFT code, with the learned potential PET-MAD choosing the steps, 3 runs (156 to 177 atoms): 125 to 649 s each on 16 vCPUs (AMD EPYC, Intel Xeon).", "rev-vdW-DF2 single point, with a search for lower electronic states, 3 runs (143 to 177 atoms): 46 to 67 s each on 16 vCPUs (AMD EPYC, Intel Xeon).", "optB88-vdW single point, with a search for lower electronic states, 3 runs (143 to 177 atoms): 59 to 103 s each on 16 vCPUs (AMD EPYC, Intel Xeon).", "HSE06-D3(BJ) single point, with a search for lower electronic states, 3 runs (143 to 177 atoms): 297 to 497 s each on 16 vCPUs (AMD EPYC, Intel Xeon).", "ωB97M-V single point, with a search for lower electronic states, 3 runs (143 to 177 atoms): 552 to 1,714 s each on 16 vCPUs (AMD EPYC, Intel Xeon).", "rev-vdW-DF2 single point of a molecule in the DFT code, with a search for lower electronic states, 2 runs (2 to 13 atoms): 12 to 25 s each on 8 vCPUs (AMD EPYC).", "optB88-vdW single point of a molecule in the DFT code, with a search for lower electronic states, 2 runs (2 to 13 atoms): 10 to 25 s each on 8 vCPUs (AMD EPYC).", "HSE06-D3(BJ) single point of a molecule in the DFT code, with a search for lower electronic states (13 atoms): 9 s on one H200.", "ωB97M-V single point of a molecule in the DFT code, with a search for lower electronic states (13 atoms): 17 s on one H200.", "HSE06-D3(BJ) single point of a molecule in the DFT code, with a search for lower electronic states (2 atoms): 11 s on 8 vCPUs (AMD EPYC).", "ωB97M-V single point of a molecule in the DFT code, with a search for lower electronic states (2 atoms): 28 s on 8 vCPUs (AMD EPYC).", "rev-vdW-DF2 single points on 4 structures in the DFT code, with a search for lower electronic states, 2 runs (156 to 177 atoms): 305 to 314 s each on 16 vCPUs (Intel Xeon).", "optB88-vdW single points on 4 structures in the DFT code, with a search for lower electronic states, 2 runs (156 to 177 atoms): 603 to 674 s each on 16 vCPUs (Intel Xeon).", "HSE06-D3(BJ) single points on 4 structures in the DFT code, with a search for lower electronic states, 2 runs (156 to 177 atoms): 2,940 to 3,458 s each on 16 vCPUs (Intel Xeon).", "ωB97M-V single points on 4 structures in the DFT code, with a search for lower electronic states, 2 runs (156 to 177 atoms): 3,574 to 10,110 s each on 16 vCPUs (AMD EPYC, Intel Xeon).", "r²SCAN+rVV10 force constants by finite differences in the DFT code (156 atoms): 2,594 s on 16 vCPUs (Intel Xeon).", "r²SCAN+rVV10 force constants by finite differences in the DFT code (13 atoms): 432 s on 8 vCPUs (AMD EPYC)."]}